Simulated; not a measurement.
{"formula": "VW", "space_group": "P2_1/m", "property": "optical response and colour of a metal", "method": {"name": "r²SCAN", "program": "dft", "known_error": "In our tests on 21 metals, its reflectance near 633 nm missed the measured one by 4 percentage points in the median, but by 19 to 28 in copper, TiN and AuAl₂, and in an earlier test by 38 in VN."}, "notes": ["The spectrum is that of independent particles, without local fields or spin–orbit coupling. The free electrons' damping isn't calculated, but taken as 0.1 eV. The transitions between bands are smeared by 0.1 eV, and their lifetimes, which would smooth peaks and dips, are left out.", "A reflectance is a flat surface's at normal incidence, and the colour is that of its mirror reflection in daylight. They and ε are means over polarisations. The film is free-standing and has that mean ε, and the sunlight is AM1.5G. The sphere is far smaller than the wavelength, and a value for a range is a mean over photon energy.", "The lowest plasmon is taken as the first energy at which ε₁ rises through zero with an ε₂ under 2, or under 5 if that zero is sharp. The strongest peak of energy loss can lie far higher. Over 8 eV ε₁ often grazes zero, so the plasmon can be many eV wide, and another zero could have counted. Its energy hasn't been tested against measurement."], "structure": {"cell": {"a": 2.705, "b": 4.345, "c": 5.046, "beta": 100.66}, "sites": [["V", "2e", 0.1259, 0.25, 0.3785], ["W", "2e", 0.6235, 0.25, 0.8706]], "relaxed_in": "r²SCAN", "starting_structure": "a calculated one from the Alexandria database"}, "values": {"unscreened_plasma_energy_of_free_electrons_eV": 6.85, "least_unscreened_plasma_energy_over_polarisations_eV": 6.38, "polarisation_of_plasmon_and_onset": "in the direction in which the crystal conducts best", "lowest_plasmon_eV": 10.72, "interband_onset_eV": null, "reflectance_percent": {"450 nm": 55, "550 nm": 55, "633 nm": 57, "650 nm": 57}, "permittivity_at_633_nm": {"ε1": -0.31, "ε2": 24}, "interband_ε2": {"0.5 eV": 51, "0.75 eV": 39, "1 eV": 30, "1.25 eV": 28, "1.5 eV": 28, "2 eV": 23, "3 eV": 20, "5 eV": 21}, "plasmonic_quality_−ε1/ε2_at_633_nm": 0.01, "colour_CIELAB": {"L*": 79, "a*": 0, "b*": 1, "C*": 1}, "sunlight_absorbed_by_an_opaque_piece_percent": 36, "daylight_through_a_10_nm_film_percent": 18, "width_of_hyperbolic_range_eV": 0.0, "absorption_of_a_small_sphere_in_water_um2_per_um3": {"400 to 700 nm": 11, "700 to 1350 nm": 4.5}, "mean_interband_ε2_from_800_to_2500_nm": 34}, "ground_state": {"method": "r²SCAN", "program": "dft", "energy_above_hull_meV_per_atom": 10, "magnetic_order": "none"}, "notes_on_the_results": {"notes": ["The free electrons' plasma energy is 6.85 eV (7.3 at 29° from c, 6.8 at 40° from a and 6.4 along b). The plasmon is given for light polarised in the direction in which the crystal conducts best. That polarisation's ε₁ first rises through zero at 1.95 eV, but with an ε₂ of 24 that is too damped to count as a plasmon. The lowest zero that is sharp, or has little loss, is the plasmon at 10.72 eV.", "For light polarised in the direction in which the crystal conducts best, the ε₂ of the transitions between bands is already over 1 at 0.3 eV, the lowest energy that is looked at, so no onset is given. A clear window, in which it stays under 1 just above the plasmon, is looked for only where the plasmon lies under 5 eV.", "At 633 nm, by axis, ε is −1.6 + 26i at 30° from c, 0.03 + 23i along b and 0.70 + 23i at 20° from a. Depending on the polarisation, the reflectance runs from 55 to 59%, a contrast of 4 points.", "The absorption of a small sphere of it in water has no strong, clear peak between 0.5 and 5 eV, but rises to 24 μm² per μm³ by 5 eV. The sphere's plasmon needs ε₁ near −3.5 and a small ε₂.", "From 3.99 eV to 4.52 eV, ε₁ is negative for one polarisation and positive for another, and that is the widest of several such stretches. But to count as hyperbolic it has to be larger in size than ε₂ in both, and no such range is 0.05 eV wide. Within that stretch it comes nearest at 4.38 eV, where ε is −4.1 + 24i at 3° from c and 3.8 + 22i nearly perpendicular to the bc plane.", "The remaining notes are on the crystal's structure and ground state.", "The crystal lies 10 meV per atom above another structure of this formula, one from OQMD in space group Imma."]}, "run_times": {"this_property": ["r²SCAN single point with independent-particle optics (4 atoms, 960 k-points, 480-point k-mesh for the optics, 67 bands, k·p interpolation between the k-points): 73 s on 4 vCPUs (Intel Xeon)."]}}